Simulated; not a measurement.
{"formula": "Ag9AlS6", "space_group": "P1", "property": "orbital make-up of the electronic states", "method": {"name": "r²SCAN, with Löwdin's projections of the states", "program": "our DFT code", "known_error": "In our tests on 61 crystals, our DFT code and VASP agreed within 0.05 eV on a centre and 1 point on a share nine times in ten, but another choice of orbitals often changes a share by 10 to 60% of itself, and typically moves a centre by 0.1 eV, or by 0.3 for an early metal's d and 0.7 for a metal's p."}, "notes": ["Our DFT code projects the states on free atoms' orbitals, made orthogonal by Löwdin's method, and our own script averages over energy, so counts and shares are approximate.", "A shell's centre is the mean energy of the middle 80% of its filled states, over all its element's atoms, and its marks are the means around their 10% and 90% points. Its count includes its share of the bonds, so a formally empty shell has one too.", "Energies are from the valence-band top, and states are counted down to −12 eV, or −17 for Al 3p and S 3p. A shell may have gaps between its marks, so its centre is a mean and needn't be a level. Weight in a distant band can pull a mark far out, and the centre too.", "The shares of the highest filled and the lowest empty state are means over any states that are degenerate with them. Those within 0.3 eV can differ, since a flatter band nearby can outweigh that state.", "The remaining notes are on the crystal's structure and ground state.", "r²SCAN puts Cu's and Ag's filled d levels too high, so such a compound's gap is typically 0.6 to 1.1 eV too narrow, and can close."], "caution": "Some of these results are doubtful; see the notes after them.", "values": {"filled_shells": {"Ag 4d": {"electrons_per_atom": 9.8, "centre_eV": -3.58, "lower_mark_eV": -5.0, "upper_mark_eV": -2.0}, "Al 3p": {"electrons_per_atom": 1.7, "centre_eV": null, "lower_mark_eV": null, "upper_mark_eV": -1.6}, "S 3p": {"electrons_per_atom": 4.9, "centre_eV": -3.03, "lower_mark_eV": -5.5, "upper_mark_eV": -0.5}}, "shares_within_0.3_eV_of_the_valence_band_top_percent": {"S 3p": 62, "Ag 4d": 33, "the rest": 5}, "shares_within_0.3_eV_of_the_conduction_band_bottom_percent": {"S 3p": 22, "Ag 4d": 14, "the rest": 64}, "shares_of_the_highest_filled_state_percent": {"S 3p": 65, "Ag 4d": 29, "the rest": 5}, "shares_of_the_lowest_empty_state_percent": {"Ag 4d": 14, "S 3p": 13, "the rest": 73}}, "structure": {"cell": {"a": 7.56, "b": 7.598, "c": 7.664, "alpha": 90.14, "beta": 119.59, "gamma": 119.65}, "sites": [["Ag", "1a", 0, 0, 0], ["Ag", "1a", 0.0237, 0.8028, 0.3918], ["Ag", "1a", 0.2794, 0.2577, 0.4509], ["Ag", "1a", 0.3288, 0.0399, 0.8709], ["Ag", "1a", 0.4788, 0.4984, 1.0019], ["Ag", "1a", 0.5169, 0.0165, 0.4621], ["Ag", "1a", 0.6052, 0.6569, 0.4301], ["Ag", "1a", 0.6902, 0.9616, 0.1507], ["Ag", "1a", 0.9335, 0.3854, 0.4745], ["Al", "1a", 0.9464, 0.496, 0.9588], ["S", "1a", 0.1761, 0.6103, 0.3173], ["S", "1a", 0.205, 0.6384, 0.8561], ["S", "1a", 0.4655, 0.2683, 0.2385], ["S", "1a", 0.6897, 0.6007, 0.8124], ["S", "1a", 0.7141, 0.1358, 0.8585], ["S", "1a", 0.9709, 0.0462, 0.5458]], "relaxed_in": "r²SCAN", "starting_structure": "a calculated one from the Alexandria database"}, "ground_state": {"method": "r²SCAN", "program": "our DFT code", "energy_above_hull_meV_per_atom": 1, "magnetic_order": "none"}, "notes_on_the_results": {"notes": ["Part of Al 3p lies far down, among the s bands, which pull its lower mark down to −12.8 eV, and can pull its centre too, which comes out at −6.85 eV, so neither is given as a value.", "The rest of the states lies in shells that aren't named, such as most elements' outer s, or in no orbital, as between the atoms. At the conduction-band bottom it is so large that the named shells are a poor description. Most metals' empty p shells aren't projected on, so their neighbours' counts and shares take in part of that weight."]}, "run_times": {"this_property": ["Our DFT code, r²SCAN single point with density of states (16 atoms, 5×5×5 k-mesh, 9×9×9 k-mesh for the density of states): 3.0 min on 16 vCPUs (AMD EPYC)."]}}